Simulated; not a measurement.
{"material": "NbPt₂ on ZnTe(110)", "family": "metallic compounds on III–V and II–VI semiconductors", "design": {"semiconductor": "ZnTe", "face": "(110)", "contact": "NbPt2"}, "name": "NbPt₂ on ZnTe(110)", "semiconductor": "ZnTe", "semiconductor_face": "(110)", "contact": "NbPt2", "contact_structure": "relaxed from COD 1523673", "contact_space_group": "Immm", "spin": "none, so any magnetic order is left out", "terminating_element": null, "segregated_element": null, "method": "Periodic cells of alternating semiconductor and contact, each with two interfaces and its own orientation of the contact, which takes the strain. The learned potential PET-MAD chose each cell's endings and arrangement. Our DFT code then relaxed all but the semiconductor's middle in r²SCAN (PAW, 480 eV). A barrier joins r²SCAN's Fermi level to the bulk's HSE06 band edges through the electrostatic potential in that middle, with spin–orbit coupling in the valence edge. It and the interface energy are means of the cell's two interfaces. The interface energy is against the bulk semiconductor and the strained contact, whose strain energy is the learned potential's, at the chemical potentials given, which are in the middle of any range that is left free, and against the pure element for any added atoms. That with no reservoir has each cell at the potentials that favour it least, of those that the two crystals allow. A relaxation has settled once its forces are under 0.12 eV/Å and the next step promises under 0.03 eV, or once they are under 0.35 eV/Å and two steps have gained under 0.03 eV.", "check_against_measurements": {"summary": "This method failed its comparison with measurements on such contacts. Against 47 published barriers of cleanly laid contacts on III–V crystals, nearly all pure metals and two on an antimony-covered face, it was 0.30 eV off (root mean square), and 0.19 eV too low on average. The difference between two contacts on one crystal was 0.22 eV off, which is worse than the 0.17 eV of predicting none, though the difference between two semiconductors under one metal did beat that. These compounds, the ordered alloys and interface energies are unchecked. So these values are this method's, and aren't known to be a real contact's.", "properties": {}}, "notes": ["every interface is clean and at 0 K; the search lets the outer 3 to 4 Å of each crystal mix, which for a reactive metal can take up most or all of the contact, as that may be only 11 Å thick", "the search is short and can miss the lowest arrangement, and the barriers have no image lowering or band bending", "the k-mesh is shifted to leave out the zone's centre, so states at a band's very edge aren't sampled; a negative barrier means that the Fermi level lies in the band, and its size is rough", "VASP supplied the band edges' small steps from the k-mesh to the true extrema, and the spin–orbit shift", "the comparison with measurements above has no II–VI crystal; in a separate one, electron barriers on ZnS, ZnTe and CdTe were nearly 0.4 eV too low"], "electron_barrier_eV": 1.11, "hole_barrier_eV": 0.85, "hse06_band_gap_eV": 1.96, "interface_energy_J_per_m2": 1.15, "interface_energy_with_no_reservoir_J_per_m2": 1.23, "values_are": "means over the cells", "cells_without_a_result": 0, "barrier_standard_error_eV": 0.07, "barrier_standard_error_is": "from the 0.14 eV by which such a contact's cells usually scatter", "chemical_potentials_against_the_elements_eV": {"Zn": -0.57, "Te": -0.57, "Nb": -1.16, "Pt": -0.58}, "cells": [{"contact_face": "(110)", "contact_strains_percent": [1.5, 0.6], "area_angstrom2": 105.8, "formula": "Nb30Pt60Te52Zn50", "electron_barrier_eV": 1.2, "hole_barrier_eV": 0.76, "interface_energy_J_per_m2": 1.18, "rough_electron_barriers_at_the_semiconductors_upper_and_lower_faces_from_the_field_in_its_middle_eV": [1.27, 1.14], "depth_of_the_deepest_atom_whose_bonding_differs_from_the_bulks_angstrom": 4.2, "k_mesh": [4, 2, 1], "largest_force_eV_per_angstrom": 0.04, "relaxation_settled": true, "thickest_mixed_layer_angstrom": 0.0, "contact_atoms": 90, "contact_atoms_over_3.6_angstrom_from_the_semiconductors": 61, "structure_from_the_learned_potential": {"lattice_angstrom": [[-8.647, 0.0, 0.0], [-4.324, -12.229, 0.0], [1.82, 3.895, 41.77]], "species": ["Nb", "Pt", "Nb", "Nb", "Nb", "Nb", "Pt", "Pt", "Pt", "Pt", "Pt", "Pt", "Pt", "Pt", "Pt", "Nb", "Pt", "Pt", "Pt", "Pt", "Pt", "Pt", "Nb", "Nb", "Pt", "Pt", "Pt", "Pt", "Nb", "Nb", "Te", "Zn", "Te", "Zn", "Te", "Te", "Te", "Te", "Zn", "Te", "Te", "Zn", "Zn", "Zn", "Zn", "Te", "Te", "Te", "Zn", "Zn", "Te", "Zn", "Te", "Zn", "Zn", "Te", "Te", "Zn", "Te", "Zn", "Te", "Te", "Te", "Te", "Zn", "Zn", "Zn", "Zn", "Te", "Te", "Te", "Te", "Zn", "Zn", "Zn", "Zn", "Te", "Te", "Te", "Te", "Zn", "Zn", "Zn", "Zn", "Te", "Te", "Te", "Te", "Zn", "Zn", "Zn", "Zn", "Te", "Te", "Te", "Te", "Zn", "Zn", "Zn", "Zn", "Te", "Te", "Te", "Te", "Zn", "Zn", "Zn", "Zn", "Te", "Zn", "Zn", "Te", "Te", "Zn", "Zn", "Te", "Zn", "Zn", "Te", "Te", "Zn", "Te", "Te", "Te", "Te", "Zn", "Zn", "Zn", "Te", "Te", "Zn", "Zn", "Pt", "Pt", "Pt", "Pt", "Nb", "Pt", "Pt", "Pt", "Pt", "Pt", "Pt", "Nb", "Nb", "Nb", "Nb", "Pt", "Pt", "Pt", "Pt", "Pt", "Pt", "Pt", "Pt", "Pt", "Pt", "Nb", "Nb", "Nb", "Nb", "Nb", "Nb", "Nb", "Nb", "Nb", "Nb", "Pt", "Pt", "Pt", "Pt", "Pt", "Pt", "Pt", "Pt", "Pt", "Pt", "Nb", "Nb", "Nb", "Nb", "Nb", "Pt", "Pt", "Pt", "Pt", "Pt", "Pt", "Pt", "Pt", "Pt", "Pt"], "cartesian_positions_angstrom": [[-1.82, -2.683, -18.537], [-7.566, -2.672, -18.515], [-6.128, -5.124, -18.505], [-6.129, -0.24, -18.466], [-6.126, -10.009, -18.46], [-10.456, -7.593, -18.456], [-3.208, -5.133, -18.487], [-3.222, -0.217, -18.47], [-7.541, -7.561, -18.465], [-9.061, -5.133, -18.489], [-4.748, -2.658, -18.474], [-0.423, -0.215, -18.451], [-11.868, -10.004, -18.436], [-4.756, -7.549, -18.43], [-9.063, -10.018, -18.4], [-1.81, -4.44, -16.266], [-9.047, -6.743, -16.242], [-9.042, -2.14, -16.276], [-4.701, -4.407, -16.256], [-3.225, -6.794, -16.234], [-11.839, -11.66, -16.228], [-3.192, -2.03, -16.258], [-6.175, -1.988, -16.201], [-6.124, -11.819, -16.183], [-7.532, -4.442, -16.236], [-7.531, -9.337, -16.194], [-4.715, -9.346, -16.168], [-9.034, -11.705, -16.166], [-6.154, -6.832, -16.126], [-10.43, -9.341, -16.125], [-8.694, -0.628, -14.189], [-6.123, -4.084, -14.197], [-4.513, -1.197, -14.09], [-6.238, -9.577, -14.055], [-8.786, -8.04, -14.004], [-4.408, -7.538, -13.967], [-2.143, -4.488, -12.268], [-10.841, -10.464, -11.978], [-8.796, -6.141, -11.89], [-6.513, -4.718, -11.762], [-6.51, -10.679, -11.743], [-8.804, -12.035, -11.714], [-4.177, -5.995, -11.691], [-12.861, -11.987, -11.566], [-2.156, -3.165, -9.943], [-4.303, -1.56, -9.768], [-8.667, -1.573, -9.725], [-8.692, -7.612, -9.697], [-6.48, -3.03, -9.687], [-10.8, -9.215, -9.692], [-4.287, -7.637, -9.658], [-6.504, -9.062, -9.644], [-2.166, -4.538, -7.63], [-4.315, -0.029, -7.573], [-8.655, -0.015, -7.557], [-6.49, -10.702, -7.569], [-6.487, -4.584, -7.557], [-8.673, -6.082, -7.536], [-10.805, -10.737, -7.55], [-4.303, -6.083, -7.526], [-8.647, -7.643, -5.405], [-4.324, -7.643, -5.405], [-4.324, -1.529, -5.405], [-8.647, -1.529, -5.405], [-6.486, -3.057, -5.405], [-2.162, -3.057, -5.405], [-6.486, -9.172, -5.405], [-10.809, -9.172, -5.405], [-6.486, -4.586, -3.243], [-2.162, -4.586, -3.243], [-6.486, -10.701, -3.243], [-10.809, -10.701, -3.243], [-8.647, -12.229, -3.243], [-4.324, -12.229, -3.243], [-4.324, -6.115, -3.243], [-8.647, -6.115, -3.243], [-4.324, -1.529, -1.081], [-8.647, -1.529, -1.081], [-4.324, -7.643, -1.081], [-8.647, -7.643, -1.081], [-6.486, -9.172, -1.081], [-10.809, -9.172, -1.081], [-2.162, -3.057, -1.081], [-6.486, -3.057, -1.081], [-6.486, -10.701, 1.081], [-10.809, -10.701, 1.081], [-2.162, -4.586, 1.081], [-6.486, -4.586, 1.081], [-4.324, -6.115, 1.081], [-8.647, -6.115, 1.081], [-4.324, -12.229, 1.081], [-8.647, -12.229, 1.081], [-4.324, -7.643, 3.243], [-8.647, -7.643, 3.243], [-8.647, -1.529, 3.243], [-4.324, -1.529, 3.243], [-2.162, -3.057, 3.243], [-6.486, -3.057, 3.243], [-10.809, -9.172, 3.243], [-6.486, -9.172, 3.243], [-2.162, -4.586, 5.405], [-6.486, -4.586, 5.405], [-10.809, -10.701, 5.405], [-6.486, -10.701, 5.405], [-4.324, -12.229, 5.405], [-8.647, -12.229, 5.405], [-8.647, -6.115, 5.405], [-4.324, -6.115, 5.405], [-8.645, -1.648, 7.425], [-6.594, -8.966, 7.422], [-10.698, -8.966, 7.421], [-4.322, -1.616, 7.561], [-4.322, -7.596, 7.604], [-2.149, -3.16, 7.63], [-6.494, -3.161, 7.63], [-8.647, -7.429, 7.693], [-4.315, -12.128, 9.301], [-8.64, -12.087, 9.462], [-6.448, -10.656, 9.56], [-10.834, -10.653, 9.56], [-4.319, -5.94, 9.67], [-6.562, -4.622, 9.869], [-2.082, -4.612, 9.873], [-8.628, -1.494, 11.379], [-4.323, -1.134, 11.951], [-8.641, -4.961, 11.948], [-6.481, -3.034, 11.949], [-2.142, -3.021, 11.952], [-8.646, -8.269, 12.014], [-4.314, -7.43, 12.028], [-11.224, -10.186, 12.085], [-6.077, -10.194, 12.088], [-10.082, -4.304, 14.074], [-7.207, -4.302, 14.075], [-7.22, -9.174, 14.133], [-10.068, -9.174, 14.13], [-8.647, -1.793, 14.108], [-5.774, -6.699, 14.159], [-2.867, -6.699, 14.162], [-5.762, -1.841, 14.154], [-2.878, -1.842, 14.154], [-11.561, -11.616, 14.173], [-5.728, -11.617, 14.175], [-4.322, -9.159, 14.178], [-8.643, -11.569, 14.193], [-8.643, -6.631, 14.219], [-4.32, -4.3, 14.22], [-7.24, -1.14, 16.388], [-1.404, -1.14, 16.388], [-5.732, -3.563, 16.398], [-2.91, -3.564, 16.399], [-5.733, -8.471, 16.411], [-11.558, -8.471, 16.411], [-10.072, -6.011, 16.423], [-7.217, -6.011, 16.425], [-10.058, -10.89, 16.419], [-7.232, -10.89, 16.421], [-4.32, -6.007, 16.437], [-4.319, -1.086, 16.437], [-8.642, -3.595, 16.447], [-8.643, -8.441, 16.484], [-4.319, -10.94, 16.478], [-4.319, -2.778, 18.693], [-8.644, -5.223, 18.725], [-4.32, -7.66, 18.709], [-8.644, -10.118, 18.708], [-8.646, -0.348, 18.698], [-1.41, -2.793, 18.707], [-5.731, -5.22, 18.726], [-10.061, -7.671, 18.73], [-5.732, -10.119, 18.721], [-5.739, -0.341, 18.7], [-7.232, -2.792, 18.708], [-2.91, -5.22, 18.724], [-7.228, -7.67, 18.732], [-11.558, -10.117, 18.719], [-2.904, -0.342, 18.702], [-4.315, -4.452, 21.029], [-8.643, -6.897, 21.03], [-4.318, -9.334, 21.008], [-8.64, -11.79, 20.99], [-8.642, -2.015, 20.982], [-10.063, -4.448, 21.034], [-5.737, -6.882, 21.022], [-10.062, -9.331, 21.011], [-5.745, -11.794, 20.994], [-5.731, -2.007, 20.992], [-7.234, -4.458, 21.026], [-2.906, -6.885, 21.013], [-7.233, -9.338, 21.003], [-11.558, -11.799, 20.978], [-2.907, -2.009, 20.992]]}, "structure_relaxed_in_r2scan": {"lattice_angstrom": [[-8.647, 0.0, 0.0], [-4.324, -12.229, 0.0], [1.841, 4.007, 41.746]], "species": ["Nb", "Pt", "Nb", "Nb", "Nb", "Nb", "Pt", "Pt", "Pt", "Pt", "Pt", "Pt", "Pt", "Pt", "Pt", "Nb", "Pt", "Pt", "Pt", "Pt", "Pt", "Pt", "Nb", "Nb", "Pt", "Pt", "Pt", "Pt", "Nb", "Nb", "Te", "Zn", "Te", "Zn", "Te", "Te", "Te", "Te", "Zn", "Te", "Te", "Zn", "Zn", "Zn", "Zn", "Te", "Te", "Te", "Zn", "Zn", "Te", "Zn", "Te", "Zn", "Zn", "Te", "Te", "Zn", "Te", "Zn", "Te", "Te", "Te", "Te", "Zn", "Zn", "Zn", "Zn", "Te", "Te", "Te", "Te", "Zn", "Zn", "Zn", "Zn", "Te", "Te", "Te", "Te", "Zn", "Zn", "Zn", "Zn", "Te", "Te", "Te", "Te", "Zn", "Zn", "Zn", "Zn", "Te", "Te", "Te", "Te", "Zn", "Zn", "Zn", "Zn", "Te", "Te", "Te", "Te", "Zn", "Zn", "Zn", "Zn", "Te", "Zn", "Zn", "Te", "Te", "Zn", "Zn", "Te", "Zn", "Zn", "Te", "Te", "Zn", "Te", "Te", "Te", "Te", "Zn", "Zn", "Zn", "Te", "Te", "Zn", "Zn", "Pt", "Pt", "Pt", "Pt", "Nb", "Pt", "Pt", "Pt", "Pt", "Pt", "Pt", "Nb", "Nb", "Nb", "Nb", "Pt", "Pt", "Pt", "Pt", "Pt", "Pt", "Pt", "Pt", "Pt", "Pt", "Nb", "Nb", "Nb", "Nb", "Nb", "Nb", "Nb", "Nb", "Nb", "Nb", "Pt", "Pt", "Pt", "Pt", "Pt", "Pt", "Pt", "Pt", "Pt", "Pt", "Nb", "Nb", "Nb", "Nb", "Nb", "Pt", "Pt", "Pt", "Pt", "Pt", "Pt", "Pt", "Pt", "Pt", "Pt"], "cartesian_positions_angstrom": [[-1.83, -2.683, -18.556], [-7.561, -2.692, -18.541], [-6.141, -5.14, -18.475], [-6.151, -0.267, -18.45], [-6.141, -10.028, -18.448], [-10.465, -7.599, -18.449], [-3.224, -5.133, -18.509], [-3.241, -0.241, -18.511], [-7.55, -7.572, -18.484], [-9.074, -5.137, -18.506], [-4.755, -2.688, -18.511], [-0.439, -0.234, -18.478], [-11.871, -10.015, -18.459], [-4.761, -7.565, -18.455], [-9.081, -10.026, -18.42], [-1.814, -4.447, -16.286], [-9.043, -6.715, -16.251], [-9.025, -2.101, -16.318], [-4.697, -4.4, -16.254], [-3.246, -6.771, -16.236], [-11.885, -11.65, -16.229], [-3.22, -2.023, -16.302], [-6.165, -1.993, -16.245], [-6.162, -11.82, -16.205], [-7.556, -4.415, -16.251], [-7.548, -9.331, -16.214], [-4.717, -9.325, -16.204], [-9.054, -11.665, -16.193], [-6.15, -6.838, -16.177], [-10.458, -9.347, -16.13], [-8.764, -0.62, -14.193], [-6.148, -4.131, -14.226], [-4.501, -1.128, -14.134], [-6.234, -9.562, -14.096], [-8.845, -8.034, -14.025], [-4.404, -7.524, -13.959], [-2.118, -4.47, -12.214], [-10.826, -10.496, -11.969], [-8.788, -6.13, -11.865], [-6.497, -4.72, -11.777], [-6.493, -10.664, -11.758], [-8.768, -12.033, -11.709], [-4.155, -5.99, -11.694], [-12.865, -11.999, -11.558], [-2.142, -3.164, -9.914], [-4.288, -1.56, -9.763], [-8.654, -1.574, -9.708], [-8.684, -7.624, -9.693], [-6.467, -3.024, -9.705], [-10.79, -9.232, -9.699], [-4.268, -7.64, -9.662], [-6.488, -9.059, -9.666], [-2.161, -4.544, -7.613], [-4.306, -0.026, -7.578], [-8.653, -0.006, -7.557], [-6.484, -10.694, -7.569], [-6.48, -4.583, -7.562], [-8.665, -6.082, -7.546], [-10.798, -10.738, -7.543], [-4.3, -6.086, -7.536], [-8.647, -7.643, -5.405], [-4.324, -7.643, -5.405], [-4.324, -1.529, -5.405], [-8.647, -1.529, -5.405], [-6.486, -3.057, -5.405], [-2.162, -3.057, -5.405], [-6.486, -9.172, -5.405], [-10.809, -9.172, -5.405], [-6.486, -4.586, -3.243], [-2.162, -4.586, -3.243], [-6.486, -10.701, -3.243], [-10.809, -10.701, -3.243], [-8.647, -12.229, -3.243], [-4.324, -12.229, -3.243], [-4.324, -6.115, -3.243], [-8.647, -6.115, -3.243], [-4.324, -1.529, -1.081], [-8.647, -1.529, -1.081], [-4.324, -7.643, -1.081], [-8.647, -7.643, -1.081], [-6.486, -9.172, -1.081], [-10.809, -9.172, -1.081], [-2.162, -3.057, -1.081], [-6.486, -3.057, -1.081], [-6.486, -10.701, 1.081], [-10.809, -10.701, 1.081], [-2.162, -4.586, 1.081], [-6.486, -4.586, 1.081], [-4.324, -6.115, 1.081], [-8.647, -6.115, 1.081], [-4.324, -12.229, 1.081], [-8.647, -12.229, 1.081], [-4.324, -7.643, 3.243], [-8.647, -7.643, 3.243], [-8.647, -1.529, 3.243], [-4.324, -1.529, 3.243], [-2.162, -3.057, 3.243], [-6.486, -3.057, 3.243], [-10.809, -9.172, 3.243], [-6.486, -9.172, 3.243], [-2.162, -4.586, 5.405], [-6.486, -4.586, 5.405], [-10.809, -10.701, 5.405], [-6.486, -10.701, 5.405], [-4.324, -12.229, 5.405], [-8.647, -12.229, 5.405], [-8.647, -6.115, 5.405], [-4.324, -6.115, 5.405], [-8.646, -1.661, 7.413], [-6.594, -8.967, 7.422], [-10.701, -8.967, 7.422], [-4.322, -1.617, 7.558], [-4.324, -7.598, 7.596], [-2.158, -3.17, 7.655], [-6.487, -3.169, 7.654], [-8.648, -7.436, 7.682], [-4.323, -12.13, 9.275], [-8.649, -12.082, 9.461], [-6.45, -10.652, 9.571], [-10.845, -10.652, 9.574], [-4.324, -5.941, 9.673], [-6.574, -4.644, 9.867], [-2.073, -4.647, 9.867], [-8.655, -1.532, 11.351], [-4.323, -1.161, 11.974], [-8.65, -5.022, 12.019], [-6.51, -3.102, 11.977], [-2.149, -3.108, 11.981], [-8.65, -8.34, 12.057], [-4.322, -7.44, 12.07], [-11.255, -10.29, 12.115], [-6.036, -10.298, 12.113], [-10.102, -4.346, 14.107], [-7.183, -4.349, 14.104], [-7.204, -9.236, 14.137], [-10.081, -9.238, 14.144], [-8.64, -1.83, 14.094], [-5.786, -6.749, 14.177], [-2.855, -6.747, 14.176], [-5.762, -1.888, 14.162], [-2.882, -1.881, 14.165], [-11.543, -11.682, 14.188], [-5.748, -11.682, 14.189], [-4.319, -9.22, 14.234], [-8.646, -11.616, 14.218], [-8.639, -6.679, 14.263], [-4.32, -4.342, 14.232], [-7.249, -1.136, 16.39], [-1.389, -1.139, 16.385], [-5.733, -3.556, 16.41], [-2.915, -3.558, 16.417], [-5.724, -8.459, 16.422], [-11.567, -8.455, 16.422], [-10.063, -5.991, 16.446], [-7.224, -5.992, 16.452], [-10.058, -10.889, 16.445], [-7.235, -10.892, 16.445], [-4.317, -5.994, 16.426], [-4.326, -1.097, 16.419], [-8.643, -3.591, 16.445], [-8.646, -8.45, 16.464], [-4.323, -10.928, 16.462], [-4.316, -2.74, 18.683], [-8.637, -5.181, 18.719], [-4.318, -7.622, 18.71], [-8.644, -10.073, 18.69], [-8.645, -0.296, 18.672], [-1.407, -2.752, 18.691], [-5.727, -5.184, 18.727], [-10.057, -7.642, 18.72], [-5.731, -10.073, 18.708], [-5.734, -0.309, 18.68], [-7.226, -2.76, 18.702], [-2.902, -5.187, 18.738], [-7.227, -7.646, 18.726], [-11.55, -10.076, 18.708], [-2.899, -0.316, 18.687], [-4.315, -4.407, 21.028], [-8.64, -6.836, 21.021], [-4.315, -9.279, 20.98], [-8.64, -11.751, 20.966], [-8.639, -1.96, 20.976], [-10.048, -4.386, 21.013], [-5.732, -6.82, 21.002], [-10.055, -9.266, 20.98], [-5.73, -11.734, 20.958], [-5.726, -1.943, 20.964], [-7.226, -4.398, 21.019], [-2.897, -6.833, 21.006], [-7.229, -9.281, 20.977], [-11.546, -11.743, 20.956], [-2.902, -1.958, 20.98]]}}, {"contact_face": "(110)", "contact_strains_percent": [2.5, -0.3], "area_angstrom2": 105.8, "formula": "Nb30Pt60Te52Zn53", "electron_barrier_eV": 1.22, "hole_barrier_eV": 0.74, "interface_energy_J_per_m2": 1.12, "rough_electron_barriers_at_the_semiconductors_upper_and_lower_faces_from_the_field_in_its_middle_eV": [1.35, 1.09], "depth_of_the_deepest_atom_whose_bonding_differs_from_the_bulks_angstrom": 4.2, "k_mesh": [4, 2, 1], "largest_force_eV_per_angstrom": 0.081, "relaxation_settled": true, "thickest_mixed_layer_angstrom": 0.0, "contact_atoms": 90, "contact_atoms_over_3.6_angstrom_from_the_semiconductors": 60, "structure_from_the_learned_potential": {"lattice_angstrom": [[-8.647, 0.0, 0.0], [-4.324, -12.229, 0.0], [3.076, 5.63, 41.967]], "species": ["Nb", "Nb", "Pt", "Nb", "Nb", "Nb", "Pt", "Pt", "Pt", "Pt", "Pt", "Pt", "Pt", "Pt", "Pt", "Nb", "Nb", "Nb", "Pt", "Pt", "Nb", "Pt", "Pt", "Nb", "Pt", "Pt", "Pt", "Pt", "Pt", "Pt", "Zn", "Zn", "Zn", "Zn", "Zn", "Zn", "Te", "Te", "Te", "Te", "Te", "Te", "Te", "Te", "Zn", "Zn", "Zn", "Te", "Te", "Te", "Zn", "Zn", "Zn", "Zn", "Te", "Zn", "Te", "Te", "Zn", "Zn", "Te", "Te", "Zn", "Te", "Te", "Te", "Te", "Zn", "Zn", "Zn", "Zn", "Te", "Te", "Te", "Te", "Zn", "Zn", "Zn", "Zn", "Te", "Te", "Te", "Te", "Zn", "Zn", "Zn", "Zn", "Te", "Te", "Te", "Te", "Zn", "Zn", "Zn", "Zn", "Te", "Te", "Te", "Te", "Zn", "Zn", "Zn", "Zn", "Te", "Te", "Te", "Te", "Zn", "Zn", "Zn", "Zn", "Zn", "Te", "Zn", "Te", "Te", "Zn", "Zn", "Te", "Zn", "Zn", "Te", "Te", "Zn", "Te", "Te", "Te", "Te", "Zn", "Zn", "Zn", "Te", "Te", "Zn", "Zn", "Pt", "Pt", "Pt", "Nb", "Pt", "Pt", "Pt", "Pt", "Pt", "Pt", "Nb", "Nb", "Pt", "Nb", "Nb", "Pt", "Pt", "Pt", "Pt", "Pt", "Pt", "Pt", "Pt", "Pt", "Nb", "Nb", "Pt", "Nb", "Nb", "Nb", "Pt", "Pt", "Pt", "Pt", "Pt", "Nb", "Nb", "Nb", "Nb", "Nb", "Pt", "Pt", "Pt", "Pt", "Pt", "Pt", "Pt", "Pt", "Pt", "Pt", "Nb", "Nb", "Nb", "Nb", "Nb", "Pt", "Pt", "Pt", "Pt", "Pt"], "cartesian_positions_angstrom": [[-5.87, -5.878, -18.704], [-5.847, -0.996, -18.694], [-8.732, -10.758, -18.695], [-1.522, -3.428, -18.678], [-10.17, -8.337, -18.668], [-5.868, -10.771, -18.652], [-4.393, -8.294, -18.661], [-8.727, -5.85, -18.661], [-7.305, -3.451, -18.663], [-8.716, -0.93, -18.641], [-4.398, -3.431, -18.662], [-11.64, -10.775, -18.65], [-2.945, -5.897, -18.662], [-7.302, -8.344, -18.643], [-2.993, -1.018, -18.643], [-8.625, -4.304, -16.482], [-4.295, -6.692, -16.47], [-8.612, -9.231, -16.424], [-10.085, -11.622, -16.428], [-1.455, -1.854, -16.415], [-4.27, -11.633, -16.379], [-7.182, -1.837, -16.411], [-7.202, -11.617, -16.394], [-4.306, -1.868, -16.376], [-7.198, -6.713, -16.369], [-5.76, -4.274, -16.36], [-5.746, -9.177, -16.352], [-11.542, -9.162, -16.344], [-10.104, -6.718, -16.345], [-2.883, -4.264, -16.337], [-10.418, -10.194, -14.321], [-5.929, -5.777, -14.33], [-6.784, -10.252, -14.316], [-2.775, -5.78, -14.286], [-6.4, -2.935, -14.185], [-2.21, -2.981, -14.167], [-8.7, -7.545, -14.164], [-8.662, -1.186, -14.092], [-4.362, -8.175, -14.09], [-4.282, -1.417, -13.642], [-6.412, -4.538, -12.028], [-2.191, -4.548, -11.999], [-10.792, -10.664, -11.778], [-6.516, -10.655, -11.764], [-8.623, -5.882, -11.754], [-4.33, -12.118, -11.7], [-8.652, -12.119, -11.509], [-4.321, -7.444, -9.921], [-8.646, -7.598, -9.76], [-8.654, -1.592, -9.724], [-2.187, -3.096, -9.679], [-6.473, -3.096, -9.68], [-10.915, -8.987, -9.651], [-6.376, -8.976, -9.636], [-4.33, -1.586, -9.572], [-4.323, -6.205, -7.626], [-10.824, -10.675, -7.593], [-6.474, -10.678, -7.592], [-8.648, -6.117, -7.554], [-8.647, 0.0, -7.548], [-6.476, -4.623, -7.556], [-2.173, -4.621, -7.553], [-8.65, -12.172, -7.489], [-8.647, -7.643, -5.405], [-4.324, -7.643, -5.405], [-4.324, -1.529, -5.405], [-8.647, -1.529, -5.405], [-6.486, -3.057, -5.405], [-2.162, -3.057, -5.405], [-6.486, -9.172, -5.405], [-10.809, -9.172, -5.405], [-6.486, -4.586, -3.243], [-2.162, -4.586, -3.243], [-6.486, -10.701, -3.243], [-10.809, -10.701, -3.243], [-8.647, -12.229, -3.243], [-4.324, -12.229, -3.243], [-4.324, -6.115, -3.243], [-8.647, -6.115, -3.243], [-4.324, -1.529, -1.081], [-8.647, -1.529, -1.081], [-4.324, -7.643, -1.081], [-8.647, -7.643, -1.081], [-6.486, -9.172, -1.081], [-10.809, -9.172, -1.081], [-2.162, -3.057, -1.081], [-6.486, -3.057, -1.081], [-6.486, -10.701, 1.081], [-10.809, -10.701, 1.081], [-2.162, -4.586, 1.081], [-6.486, -4.586, 1.081], [-4.324, -6.115, 1.081], [-8.647, -6.115, 1.081], [-4.324, -12.229, 1.081], [-8.647, -12.229, 1.081], [-4.324, -7.643, 3.243], [-8.647, -7.643, 3.243], [-8.647, -1.529, 3.243], [-4.324, -1.529, 3.243], [-2.162, -3.057, 3.243], [-6.486, -3.057, 3.243], [-10.809, -9.172, 3.243], [-6.486, -9.172, 3.243], [-2.162, -4.586, 5.405], [-6.486, -4.586, 5.405], [-10.809, -10.701, 5.405], [-6.486, -10.701, 5.405], [-4.324, -12.229, 5.405], [-8.647, -12.229, 5.405], [-8.647, -6.115, 5.405], [-4.324, -6.115, 5.405], [-6.586, -8.954, 7.414], [-8.641, -1.654, 7.426], [-10.699, -8.972, 7.432], [-4.322, -1.629, 7.546], [-4.318, -7.584, 7.608], [-2.148, -3.17, 7.634], [-6.493, -3.174, 7.643], [-8.646, -7.429, 7.685], [-4.298, -12.117, 9.286], [-8.621, -12.116, 9.463], [-6.442, -10.666, 9.524], [-10.81, -10.657, 9.566], [-4.311, -5.954, 9.71], [-2.06, -4.621, 9.862], [-6.551, -4.602, 9.911], [-8.619, -1.42, 11.418], [-4.3, -1.196, 11.91], [-8.608, -5.024, 11.936], [-2.114, -3.03, 11.937], [-6.488, -2.978, 11.972], [-8.587, -8.269, 11.976], [-4.302, -7.464, 12.016], [-11.153, -10.116, 12.075], [-6.267, -10.317, 12.074], [-10.084, -4.33, 14.066], [-7.217, -4.312, 14.081], [-7.197, -9.186, 14.137], [-8.713, -1.86, 14.118], [-10.088, -9.201, 14.149], [-11.564, -11.597, 14.144], [-2.878, -1.875, 14.164], [-5.809, -6.722, 14.181], [-5.775, -11.67, 14.161], [-2.843, -6.741, 14.171], [-8.687, -11.629, 14.187], [-4.386, -9.212, 14.177], [-5.824, -1.868, 14.209], [-8.695, -6.692, 14.222], [-4.334, -4.322, 14.242], [-1.386, -2.697, 16.4], [-5.699, -5.138, 16.418], [-8.598, -0.31, 16.396], [-5.678, -0.234, 16.414], [-10.014, -7.57, 16.428], [-5.712, -10.018, 16.421], [-4.266, -7.64, 16.416], [-4.272, -2.748, 16.442], [-8.589, -10.049, 16.45], [-2.823, -5.152, 16.424], [-2.841, -0.245, 16.428], [-8.592, -5.146, 16.459], [-11.452, -10.062, 16.427], [-7.135, -2.721, 16.443], [-7.141, -7.589, 16.47], [-7.139, -5.976, 18.733], [-2.816, -3.541, 18.735], [-7.14, -1.092, 18.705], [-7.142, -10.875, 18.733], [-11.465, -8.434, 18.719], [-5.691, -3.519, 18.722], [-1.377, -1.071, 18.694], [-10.013, -10.851, 18.713], [-5.691, -8.411, 18.702], [-10.026, -5.957, 18.717], [-8.567, -8.38, 18.736], [-4.231, -5.952, 18.722], [-8.578, -3.484, 18.73], [-4.235, -1.056, 18.726], [-4.242, -10.842, 18.702], [-5.67, -6.808, 21.003], [-10.012, -4.353, 21.021], [-5.68, -1.903, 21.014], [-5.664, -11.699, 21.003], [-10.011, -9.23, 21.011], [-4.224, -4.336, 21.017], [-8.537, -1.892, 21.017], [-8.546, -11.67, 21.021], [-4.221, -9.236, 21.011], [-8.544, -6.775, 21.03], [-7.096, -9.211, 21.01], [-2.78, -6.76, 21.019], [-7.106, -4.31, 21.006], [-2.774, -1.868, 21.009], [-11.419, -11.65, 20.986]]}, "structure_relaxed_in_r2scan": {"lattice_angstrom": [[-8.647, 0.0, 0.0], [-4.324, -12.229, 0.0], [2.986, 5.678, 41.922]], "species": ["Nb", "Nb", "Pt", "Nb", "Nb", "Nb", "Pt", "Pt", "Pt", "Pt", "Pt", "Pt", "Pt", "Pt", "Pt", "Nb", "Nb", "Nb", "Pt", "Pt", "Nb", "Pt", "Pt", "Nb", "Pt", "Pt", "Pt", "Pt", "Pt", "Pt", "Zn", "Zn", "Zn", "Zn", "Zn", "Zn", "Te", "Te", "Te", "Te", "Te", "Te", "Te", "Te", "Zn", "Zn", "Zn", "Te", "Te", "Te", "Zn", "Zn", "Zn", "Zn", "Te", "Zn", "Te", "Te", "Zn", "Zn", "Te", "Te", "Zn", "Te", "Te", "Te", "Te", "Zn", "Zn", "Zn", "Zn", "Te", "Te", "Te", "Te", "Zn", "Zn", "Zn", "Zn", "Te", "Te", "Te", "Te", "Zn", "Zn", "Zn", "Zn", "Te", "Te", "Te", "Te", "Zn", "Zn", "Zn", "Zn", "Te", "Te", "Te", "Te", "Zn", "Zn", "Zn", "Zn", "Te", "Te", "Te", "Te", "Zn", "Zn", "Zn", "Zn", "Zn", "Te", "Zn", "Te", "Te", "Zn", "Zn", "Te", "Zn", "Zn", "Te", "Te", "Zn", "Te", "Te", "Te", "Te", "Zn", "Zn", "Zn", "Te", "Te", "Zn", "Zn", "Pt", "Pt", "Pt", "Nb", "Pt", "Pt", "Pt", "Pt", "Pt", "Pt", "Nb", "Nb", "Pt", "Nb", "Nb", "Pt", "Pt", "Pt", "Pt", "Pt", "Pt", "Pt", "Pt", "Pt", "Nb", "Nb", "Pt", "Nb", "Nb", "Nb", "Pt", "Pt", "Pt", "Pt", "Pt", "Nb", "Nb", "Nb", "Nb", "Nb", "Pt", "Pt", "Pt", "Pt", "Pt", "Pt", "Pt", "Pt", "Pt", "Pt", "Nb", "Nb", "Nb", "Nb", "Nb", "Pt", "Pt", "Pt", "Pt", "Pt"], "cartesian_positions_angstrom": [[-5.829, -5.886, -18.67], [-5.824, -1.018, -18.668], [-8.72, -10.77, -18.702], [-1.5, -3.436, -18.638], [-10.143, -8.342, -18.653], [-5.856, -10.779, -18.632], [-4.372, -8.311, -18.65], [-8.712, -5.86, -18.676], [-7.284, -3.473, -18.66], [-8.703, -0.938, -18.639], [-4.378, -3.437, -18.653], [-11.628, -10.779, -18.68], [-2.922, -5.917, -18.658], [-7.281, -8.352, -18.649], [-3.003, -1.011, -18.654], [-8.64, -4.293, -16.486], [-4.307, -6.679, -16.498], [-8.63, -9.228, -16.465], [-10.091, -11.59, -16.439], [-1.46, -1.834, -16.42], [-4.243, -11.624, -16.409], [-7.222, -1.836, -16.413], [-7.223, -11.615, -16.393], [-4.305, -1.855, -16.385], [-7.219, -6.709, -16.387], [-5.777, -4.248, -16.367], [-5.751, -9.17, -16.355], [-11.558, -9.174, -16.327], [-10.13, -6.684, -16.357], [-2.913, -4.252, -16.319], [-10.416, -10.229, -14.322], [-5.965, -5.764, -14.36], [-6.764, -10.265, -14.328], [-2.781, -5.777, -14.28], [-6.406, -2.919, -14.203], [-2.199, -2.977, -14.193], [-8.742, -7.512, -14.18], [-8.672, -1.147, -14.101], [-4.376, -8.185, -14.1], [-4.276, -1.406, -13.633], [-6.418, -4.539, -12.039], [-2.191, -4.547, -12.001], [-10.796, -10.646, -11.769], [-6.526, -10.649, -11.764], [-8.627, -5.868, -11.762], [-4.337, -12.103, -11.687], [-8.667, -12.115, -11.496], [-4.32, -7.438, -9.912], [-8.642, -7.59, -9.754], [-8.652, -1.594, -9.719], [-2.182, -3.101, -9.69], [-6.478, -3.103, -9.696], [-10.911, -8.975, -9.651], [-6.375, -8.968, -9.642], [-4.33, -1.598, -9.574], [-4.323, -6.203, -7.629], [-10.82, -10.671, -7.592], [-6.475, -10.674, -7.594], [-8.648, -6.112, -7.562], [-8.646, 0.004, -7.556], [-6.475, -4.621, -7.555], [-2.174, -4.62, -7.55], [-8.65, -12.174, -7.501], [-8.647, -7.643, -5.405], [-4.324, -7.643, -5.405], [-4.324, -1.529, -5.405], [-8.647, -1.529, -5.405], [-6.486, -3.057, -5.405], [-2.162, -3.057, -5.405], [-6.486, -9.172, -5.405], [-10.809, -9.172, -5.405], [-6.486, -4.586, -3.243], [-2.162, -4.586, -3.243], [-6.486, -10.701, -3.243], [-10.809, -10.701, -3.243], [-8.647, -12.229, -3.243], [-4.324, -12.229, -3.243], [-4.324, -6.115, -3.243], [-8.647, -6.115, -3.243], [-4.324, -1.529, -1.081], [-8.647, -1.529, -1.081], [-4.324, -7.643, -1.081], [-8.647, -7.643, -1.081], [-6.486, -9.172, -1.081], [-10.809, -9.172, -1.081], [-2.162, -3.057, -1.081], [-6.486, -3.057, -1.081], [-6.486, -10.701, 1.081], [-10.809, -10.701, 1.081], [-2.162, -4.586, 1.081], [-6.486, -4.586, 1.081], [-4.324, -6.115, 1.081], [-8.647, -6.115, 1.081], [-4.324, -12.229, 1.081], [-8.647, -12.229, 1.081], [-4.324, -7.643, 3.243], [-8.647, -7.643, 3.243], [-8.647, -1.529, 3.243], [-4.324, -1.529, 3.243], [-2.162, -3.057, 3.243], [-6.486, -3.057, 3.243], [-10.809, -9.172, 3.243], [-6.486, -9.172, 3.243], [-2.162, -4.586, 5.405], [-6.486, -4.586, 5.405], [-10.809, -10.701, 5.405], [-6.486, -10.701, 5.405], [-4.324, -12.229, 5.405], [-8.647, -12.229, 5.405], [-8.647, -6.115, 5.405], [-4.324, -6.115, 5.405], [-6.584, -8.951, 7.418], [-8.639, -1.658, 7.422], [-10.695, -8.97, 7.439], [-4.325, -1.629, 7.543], [-4.315, -7.58, 7.604], [-2.151, -3.166, 7.649], [-6.492, -3.175, 7.66], [-8.642, -7.428, 7.68], [-4.293, -12.117, 9.274], [-8.617, -12.118, 9.462], [-6.437, -10.666, 9.524], [-10.805, -10.655, 9.584], [-4.306, -5.938, 9.709], [-2.05, -4.623, 9.864], [-6.549, -4.598, 9.917], [-8.616, -1.413, 11.429], [-4.282, -1.171, 11.954], [-8.588, -5.055, 11.955], [-2.121, -3.074, 11.971], [-6.482, -3.009, 12.02], [-8.533, -8.315, 12.018], [-4.29, -7.435, 12.027], [-11.141, -10.164, 12.116], [-6.194, -10.326, 12.077], [-10.049, -4.342, 14.079], [-7.203, -4.333, 14.105], [-7.151, -9.226, 14.164], [-8.711, -1.859, 14.138], [-10.06, -9.212, 14.16], [-11.543, -11.622, 14.171], [-2.86, -1.886, 14.189], [-5.756, -6.716, 14.19], [-5.722, -11.676, 14.158], [-2.821, -6.765, 14.18], [-8.667, -11.643, 14.226], [-4.376, -9.22, 14.218], [-5.814, -1.872, 14.23], [-8.684, -6.7, 14.266], [-4.35, -4.334, 14.245], [-1.357, -2.705, 16.413], [-5.692, -5.15, 16.436], [-8.588, -0.319, 16.412], [-5.67, -0.249, 16.418], [-9.996, -7.591, 16.449], [-5.704, -10.026, 16.447], [-4.248, -7.648, 16.44], [-4.257, -2.763, 16.456], [-8.582, -10.07, 16.466], [-2.824, -5.161, 16.406], [-2.827, -0.266, 16.437], [-8.576, -5.16, 16.467], [-11.457, -10.067, 16.421], [-7.133, -2.728, 16.446], [-7.136, -7.608, 16.469], [-7.141, -5.97, 18.73], [-2.83, -3.527, 18.716], [-7.147, -1.079, 18.697], [-7.16, -10.868, 18.732], [-11.48, -8.432, 18.714], [-5.71, -3.513, 18.712], [-1.402, -1.061, 18.684], [-10.047, -10.828, 18.699], [-5.717, -8.396, 18.695], [-10.053, -5.949, 18.702], [-8.585, -8.37, 18.736], [-4.241, -5.951, 18.715], [-8.591, -3.487, 18.725], [-4.254, -1.049, 18.726], [-4.267, -10.845, 18.704], [-5.709, -6.792, 20.976], [-10.057, -4.324, 20.986], [-5.715, -1.888, 20.982], [-5.688, -11.672, 20.981], [-10.048, -9.213, 20.994], [-4.249, -4.317, 20.988], [-8.566, -1.878, 21.004], [-8.563, -11.66, 21.02], [-4.237, -9.219, 21.008], [-8.576, -6.763, 21.019], [-7.143, -9.198, 20.994], [-2.817, -6.746, 21.006], [-7.144, -4.292, 20.985], [-2.809, -1.847, 20.994], [-11.453, -11.636, 20.969]]}}, {"contact_face": "(001)", "contact_strains_percent": [2.7, 2.7], "area_angstrom2": 105.8, "formula": "Nb27Pt54Te56Zn56", "electron_barrier_eV": 0.98, "hole_barrier_eV": 0.97, "interface_energy_J_per_m2": 1.11, "k_mesh": [4, 2, 1], "largest_force_eV_per_angstrom": 0.115, "relaxation_settled": true, "thickest_mixed_layer_angstrom": 0.0, "contact_atoms": 81, "contact_atoms_over_3.6_angstrom_from_the_semiconductors": 45, "structure_from_the_learned_potential": {"lattice_angstrom": [[8.647, 0.0, 0.0], [0.0, 12.229, 0.0], [3.602, 5.088, 42.761]], "species": ["Pt", "Pt", "Pt", "Pt", "Pt", "Pt", "Pt", "Pt", "Pt", "Nb", "Nb", "Nb", "Nb", "Nb", "Nb", "Nb", "Nb", "Nb", "Pt", "Pt", "Pt", "Pt", "Pt", "Pt", "Pt", "Pt", "Pt", "Zn", "Zn", "Zn", "Te", "Te", "Te", "Te", "Zn", "Te", "Te", "Te", "Zn", "Zn", "Zn", "Zn", "Te", "Te", "Te", "Zn", "Zn", "Te", "Te", "Zn", "Zn", "Zn", "Zn", "Te", "Te", "Te", "Zn", "Zn", "Te", "Te", "Te", "Te", "Te", "Zn", "Zn", "Zn", "Zn", "Te", "Te", "Te", "Te", "Zn", "Zn", "Zn", "Zn", "Te", "Te", "Te", "Te", "Zn", "Zn", "Zn", "Zn", "Te", "Te", "Te", "Te", "Zn", "Zn", "Zn", "Zn", "Te", "Te", "Te", "Te", "Zn", "Zn", "Zn", "Zn", "Te", "Te", "Te", "Te", "Zn", "Zn", "Zn", "Zn", "Te", "Zn", "Zn", "Te", "Te", "Te", "Zn", "Zn", "Zn", "Zn", "Te", "Te", "Zn", "Zn", "Te", "Te", "Te", "Zn", "Zn", "Zn", "Zn", "Te", "Te", "Te", "Zn", "Te", "Te", "Te", "Te", "Zn", "Zn", "Zn", "Pt", "Pt", "Pt", "Pt", "Pt", "Pt", "Pt", "Pt", "Pt", "Nb", "Nb", "Nb", "Nb", "Nb", "Nb", "Nb", "Nb", "Nb", "Pt", "Pt", "Pt", "Pt", "Pt", "Pt", "Pt", "Pt", "Pt", "Pt", "Pt", "Pt", "Pt", "Pt", "Pt", "Pt", "Pt", "Pt", "Nb", "Nb", "Nb", "Nb", "Nb", "Nb", "Nb", "Nb", "Nb", "Pt", "Pt", "Pt", "Pt", "Pt", "Pt", "Pt", "Pt", "Pt"], "cartesian_positions_angstrom": [[6.48, 12.204, -18.632], [3.611, 12.212, -18.615], [0.708, 12.211, -18.607], [6.482, 4.113, -18.597], [6.482, 8.17, -18.554], [0.718, 4.111, -18.566], [3.599, 4.112, -18.569], [0.713, 8.163, -18.505], [3.606, 8.165, -18.51], [2.157, 2.01, -17.358], [7.908, 2.032, -17.355], [5.049, 2.035, -17.36], [2.162, 10.234, -17.178], [5.052, 6.11, -17.163], [7.913, 6.107, -17.16], [7.905, 10.223, -17.16], [5.053, 10.223, -17.164], [2.159, 6.11, -17.057], [6.478, 0.181, -15.873], [6.481, 8.163, -15.823], [3.61, 0.176, -15.848], [0.701, 0.176, -15.843], [6.475, 3.885, -15.838], [0.714, 3.781, -15.809], [3.593, 3.785, -15.81], [0.705, 8.234, -15.771], [3.614, 8.228, -15.772], [5.069, 2.034, -14.541], [7.878, 2.035, -14.539], [2.153, 2.023, -14.505], [0.088, 5.94, -14.44], [4.255, 5.935, -14.437], [4.413, 10.466, -14.175], [8.554, 10.467, -14.168], [2.16, 9.013, -13.796], [6.484, 1.486, -12.076], [6.484, 7.958, -11.963], [2.159, 1.375, -11.931], [4.339, 12.098, -11.863], [-0.017, 12.095, -11.864], [8.524, 6.416, -11.682], [4.446, 6.418, -11.678], [2.16, 7.718, -11.578], [4.339, 4.551, -9.838], [-0.017, 4.553, -9.839], [6.486, 3.01, -9.823], [2.161, 3.031, -9.816], [8.613, 10.714, -9.644], [4.357, 10.713, -9.647], [6.486, 9.135, -9.651], [2.161, 9.282, -9.502], [4.332, 6.057, -7.591], [8.64, 6.057, -7.591], [6.485, 1.57, -7.603], [2.162, 1.572, -7.6], [6.485, 7.592, -7.545], [-0.002, 0.055, -7.517], [4.327, 0.054, -7.519], [2.161, 7.589, -7.515], [0.0, 10.701, -5.405], [0.0, 4.586, -5.405], [4.324, 10.701, -5.405], [4.324, 4.586, -5.405], [2.162, 3.057, -5.405], [2.162, 9.172, -5.405], [6.486, 3.057, -5.405], [6.486, 9.172, -5.405], [2.162, 1.529, -3.243], [2.162, 7.643, -3.243], [6.486, 1.529, -3.243], [6.486, 7.643, -3.243], [4.324, 6.115, -3.243], [4.324, 0.0, -3.243], [0.0, 6.115, -3.243], [0.0, 0.0, -3.243], [4.324, 4.586, -1.081], [4.324, 10.701, -1.081], [0.0, 4.586, -1.081], [0.0, 10.701, -1.081], [6.486, 9.172, -1.081], [6.486, 3.057, -1.081], [2.162, 9.172, -1.081], [2.162, 3.057, -1.081], [6.486, 7.643, 1.081], [6.486, 1.529, 1.081], [2.162, 7.643, 1.081], [2.162, 1.529, 1.081], [0.0, 0.0, 1.081], [0.0, 6.115, 1.081], [4.324, 0.0, 1.081], [4.324, 6.115, 1.081], [0.0, 10.701, 3.243], [0.0, 4.586, 3.243], [4.324, 10.701, 3.243], [4.324, 4.586, 3.243], [2.162, 3.057, 3.243], [2.162, 9.172, 3.243], [6.486, 3.057, 3.243], [6.486, 9.172, 3.243], [2.162, 1.529, 5.405], [2.162, 7.643, 5.405], [6.486, 1.529, 5.405], [6.486, 7.643, 5.405], [4.324, 6.115, 5.405], [4.324, 0.0, 5.405], [0.0, 6.115, 5.405], [0.0, 0.0, 5.405], [8.65, 4.529, 7.514], [2.164, 9.222, 7.522], [6.483, 9.222, 7.522], [4.324, 4.533, 7.542], [8.647, 10.741, 7.598], [4.323, 10.736, 7.6], [2.172, 2.996, 7.595], [6.48, 2.998, 7.593], [8.646, 6.219, 9.505], [4.323, 6.074, 9.648], [2.195, 7.648, 9.645], [6.45, 7.648, 9.645], [0.001, 12.194, 9.817], [4.327, 12.176, 9.821], [2.176, 1.484, 9.834], [6.473, 1.488, 9.833], [8.653, 4.653, 11.579], [6.369, 3.357, 11.673], [2.29, 3.355, 11.674], [2.182, 9.028, 11.86], [6.475, 9.027, 11.861], [0.002, 10.533, 11.929], [4.328, 4.898, 11.961], [4.326, 10.643, 12.07], [8.65, 5.951, 13.799], [6.402, 7.41, 14.176], [2.259, 7.407, 14.18], [6.56, 2.879, 14.44], [2.082, 2.884, 14.439], [8.643, 11.201, 14.501], [2.919, 11.212, 14.536], [5.726, 11.21, 14.541], [7.188, 5.168, 15.771], [1.454, 5.17, 15.772], [1.438, 0.723, 15.806], [7.206, 0.724, 15.811], [4.323, 0.823, 15.847], [1.452, 9.354, 15.843], [7.192, 9.355, 15.846], [4.324, 5.1, 15.831], [4.323, 9.362, 15.876], [8.648, 3.044, 17.054], [2.896, 7.16, 17.158], [5.748, 7.16, 17.161], [5.753, 3.04, 17.169], [2.893, 3.041, 17.166], [8.648, 7.17, 17.174], [2.891, 11.21, 17.358], [5.751, 11.21, 17.365], [8.646, 11.186, 17.359], [7.2, 5.082, 18.504], [1.443, 5.082, 18.502], [7.205, 1.054, 18.574], [1.437, 1.056, 18.566], [4.323, 5.086, 18.553], [4.323, 1.055, 18.607], [7.196, 9.154, 18.606], [1.449, 9.152, 18.601], [4.323, 9.146, 18.625], [5.769, 7.103, 19.958], [5.767, 3.071, 20.008], [5.766, 11.229, 20.062], [2.875, 7.104, 19.959], [2.876, 3.071, 19.997], [2.879, 11.23, 20.04], [8.646, 7.102, 19.934], [8.645, 3.078, 19.947], [8.645, 11.226, 20.039], [4.32, 5.082, 21.355], [4.323, 1.032, 21.423], [4.323, 9.178, 21.396], [1.436, 5.08, 21.339], [1.436, 1.037, 21.395], [1.439, 9.175, 21.377], [7.207, 5.08, 21.343], [7.204, 1.035, 21.408], [7.2, 9.178, 21.392], [5.762, 7.13, 22.717], [5.762, 3.033, 22.804], [5.76, 11.24, 22.842], [2.88, 7.134, 22.717], [2.882, 3.034, 22.78], [2.882, 11.234, 22.793], [8.641, 7.136, 22.705], [8.639, 3.035, 22.757], [8.637, 11.234, 22.792]]}, "structure_relaxed_in_r2scan": {"lattice_angstrom": [[8.647, 0.0, 0.0], [0.0, 12.229, 0.0], [3.608, 5.093, 42.728]], "species": ["Pt", "Pt", "Pt", "Pt", "Pt", "Pt", "Pt", "Pt", "Pt", "Nb", "Nb", "Nb", "Nb", "Nb", "Nb", "Nb", "Nb", "Nb", "Pt", "Pt", "Pt", "Pt", "Pt", "Pt", "Pt", "Pt", "Pt", "Zn", "Zn", "Zn", "Te", "Te", "Te", "Te", "Zn", "Te", "Te", "Te", "Zn", "Zn", "Zn", "Zn", "Te", "Te", "Te", "Zn", "Zn", "Te", "Te", "Zn", "Zn", "Zn", "Zn", "Te", "Te", "Te", "Zn", "Zn", "Te", "Te", "Te", "Te", "Te", "Zn", "Zn", "Zn", "Zn", "Te", "Te", "Te", "Te", "Zn", "Zn", "Zn", "Zn", "Te", "Te", "Te", "Te", "Zn", "Zn", "Zn", "Zn", "Te", "Te", "Te", "Te", "Zn", "Zn", "Zn", "Zn", "Te", "Te", "Te", "Te", "Zn", "Zn", "Zn", "Zn", "Te", "Te", "Te", "Te", "Zn", "Zn", "Zn", "Zn", "Te", "Zn", "Zn", "Te", "Te", "Te", "Zn", "Zn", "Zn", "Zn", "Te", "Te", "Zn", "Zn", "Te", "Te", "Te", "Zn", "Zn", "Zn", "Zn", "Te", "Te", "Te", "Zn", "Te", "Te", "Te", "Te", "Zn", "Zn", "Zn", "Pt", "Pt", "Pt", "Pt", "Pt", "Pt", "Pt", "Pt", "Pt", "Nb", "Nb", "Nb", "Nb", "Nb", "Nb", "Nb", "Nb", "Nb", "Pt", "Pt", "Pt", "Pt", "Pt", "Pt", "Pt", "Pt", "Pt", "Pt", "Pt", "Pt", "Pt", "Pt", "Pt", "Pt", "Pt", "Pt", "Nb", "Nb", "Nb", "Nb", "Nb", "Nb", "Nb", "Nb", "Nb", "Pt", "Pt", "Pt", "Pt", "Pt", "Pt", "Pt", "Pt", "Pt"], "cartesian_positions_angstrom": [[6.476, 12.205, -18.641], [3.627, 12.213, -18.604], [0.687, 12.214, -18.591], [6.479, 4.11, -18.612], [6.477, 8.148, -18.571], [0.702, 4.099, -18.564], [3.606, 4.101, -18.572], [0.705, 8.164, -18.502], [3.606, 8.165, -18.511], [2.159, 2.02, -17.345], [7.879, 2.042, -17.357], [5.072, 2.043, -17.364], [2.157, 10.245, -17.169], [5.043, 6.095, -17.211], [7.914, 6.096, -17.201], [7.915, 10.216, -17.207], [5.042, 10.214, -17.218], [2.152, 6.109, -17.12], [6.476, 0.134, -15.887], [6.479, 8.164, -15.855], [3.613, 0.159, -15.852], [0.696, 0.166, -15.845], [6.475, 3.93, -15.866], [0.71, 3.811, -15.821], [3.596, 3.821, -15.826], [0.656, 8.19, -15.776], [3.657, 8.183, -15.782], [5.094, 2.038, -14.583], [7.853, 2.038, -14.575], [2.158, 2.018, -14.529], [-0.043, 5.922, -14.417], [4.396, 5.918, -14.418], [4.449, 10.472, -14.176], [8.525, 10.474, -14.169], [2.162, 8.961, -13.87], [6.487, 1.473, -12.048], [6.488, 7.975, -11.902], [2.162, 1.387, -11.931], [4.325, 12.082, -11.887], [-0.001, 12.082, -11.884], [8.528, 6.417, -11.69], [4.447, 6.417, -11.689], [2.164, 7.716, -11.596], [4.34, 4.558, -9.826], [-0.014, 4.559, -9.826], [6.487, 3.009, -9.834], [2.162, 3.036, -9.834], [8.62, 10.723, -9.633], [4.354, 10.724, -9.635], [6.486, 9.155, -9.624], [2.163, 9.285, -9.529], [4.329, 6.062, -7.606], [8.644, 6.062, -7.607], [6.486, 1.573, -7.589], [2.162, 1.582, -7.591], [6.486, 7.59, -7.524], [0.001, 0.064, -7.529], [4.324, 0.064, -7.53], [2.162, 7.596, -7.514], [0.0, 10.701, -5.405], [0.0, 4.586, -5.405], [4.324, 10.701, -5.405], [4.324, 4.586, -5.405], [2.162, 3.057, -5.405], [2.162, 9.172, -5.405], [6.486, 3.057, -5.405], [6.486, 9.172, -5.405], [2.162, 1.529, -3.243], [2.162, 7.643, -3.243], [6.486, 1.529, -3.243], [6.486, 7.643, -3.243], [4.324, 6.115, -3.243], [4.324, 0.0, -3.243], [0.0, 6.115, -3.243], [0.0, 0.0, -3.243], [4.324, 4.586, -1.081], [4.324, 10.701, -1.081], [0.0, 4.586, -1.081], [0.0, 10.701, -1.081], [6.486, 9.172, -1.081], [6.486, 3.057, -1.081], [2.162, 9.172, -1.081], [2.162, 3.057, -1.081], [6.486, 7.643, 1.081], [6.486, 1.529, 1.081], [2.162, 7.643, 1.081], [2.162, 1.529, 1.081], [0.0, 0.0, 1.081], [0.0, 6.115, 1.081], [4.324, 0.0, 1.081], [4.324, 6.115, 1.081], [0.0, 10.701, 3.243], [0.0, 4.586, 3.243], [4.324, 10.701, 3.243], [4.324, 4.586, 3.243], [2.162, 3.057, 3.243], [2.162, 9.172, 3.243], [6.486, 3.057, 3.243], [6.486, 9.172, 3.243], [2.162, 1.529, 5.405], [2.162, 7.643, 5.405], [6.486, 1.529, 5.405], [6.486, 7.643, 5.405], [4.324, 6.115, 5.405], [4.324, 0.0, 5.405], [0.0, 6.115, 5.405], [0.0, 0.0, 5.405], [8.649, 4.536, 7.514], [2.161, 9.232, 7.532], [6.487, 9.232, 7.532], [4.325, 4.531, 7.523], [8.648, 10.751, 7.591], [4.324, 10.74, 7.588], [2.168, 3.002, 7.608], [6.482, 3.003, 7.608], [8.648, 6.221, 9.534], [4.324, 6.093, 9.626], [2.191, 7.661, 9.637], [6.458, 7.66, 9.636], [0.001, 12.201, 9.835], [4.325, 12.173, 9.835], [2.179, 1.494, 9.826], [6.471, 1.495, 9.826], [8.649, 4.648, 11.602], [6.364, 3.352, 11.69], [2.288, 3.352, 11.689], [2.165, 9.02, 11.888], [6.487, 9.019, 11.888], [0.002, 10.556, 11.935], [4.326, 4.912, 11.904], [4.327, 10.639, 12.052], [8.647, 5.892, 13.874], [6.367, 7.411, 14.179], [2.283, 7.411, 14.178], [6.41, 2.858, 14.428], [2.236, 2.859, 14.423], [8.645, 11.197, 14.533], [2.944, 11.216, 14.582], [5.706, 11.215, 14.59], [7.149, 5.118, 15.786], [1.498, 5.117, 15.783], [1.442, 0.764, 15.832], [7.206, 0.765, 15.839], [4.326, 0.878, 15.877], [1.458, 9.341, 15.844], [7.19, 9.339, 15.85], [4.324, 5.09, 15.859], [4.325, 9.31, 15.883], [8.645, 3.046, 17.137], [2.89, 7.148, 17.201], [5.758, 7.151, 17.205], [5.764, 3.033, 17.227], [2.885, 3.032, 17.22], [8.646, 7.18, 17.163], [2.923, 11.219, 17.36], [5.728, 11.218, 17.372], [8.647, 11.196, 17.35], [7.198, 5.086, 18.515], [1.451, 5.086, 18.509], [7.192, 1.048, 18.591], [1.452, 1.05, 18.578], [4.324, 5.068, 18.575], [4.325, 1.058, 18.633], [7.178, 9.157, 18.597], [1.47, 9.156, 18.587], [4.324, 9.147, 18.632], [5.772, 7.113, 19.952], [5.775, 3.062, 20.015], [5.77, 11.226, 20.048], [2.874, 7.112, 19.949], [2.869, 3.063, 19.998], [2.874, 11.227, 20.021], [8.648, 7.126, 19.914], [8.648, 3.066, 19.941], [8.647, 11.214, 20.012], [4.324, 5.081, 21.34], [4.325, 1.033, 21.428], [4.323, 9.178, 21.383], [1.436, 5.085, 21.314], [1.438, 1.032, 21.39], [1.441, 9.171, 21.352], [7.206, 5.085, 21.323], [7.204, 1.032, 21.408], [7.203, 9.175, 21.371], [5.762, 7.129, 22.714], [5.763, 3.056, 22.801], [5.761, 11.222, 22.825], [2.888, 7.139, 22.705], [2.89, 3.045, 22.765], [2.892, 11.221, 22.769], [8.639, 7.141, 22.688], [8.638, 3.044, 22.736], [8.636, 11.221, 22.764]]}}, {"contact_face": "(001)", "contact_strains_percent": [2.7, 2.7], "area_angstrom2": 105.8, "formula": "Nb27Pt55Te48Zn45", "electron_barrier_eV": 1.04, "hole_barrier_eV": 0.92, "interface_energy_J_per_m2": 1.18, "k_mesh": [4, 2, 1], "largest_force_eV_per_angstrom": 0.114, "relaxation_settled": true, "thickest_mixed_layer_angstrom": 0.4, "contact_atoms": 82, "contact_atoms_over_3.6_angstrom_from_the_semiconductors": 47, "structure_from_the_learned_potential": {"lattice_angstrom": [[8.647, 0.0, 0.0], [0.0, 12.229, 0.0], [-1.94, 3.339, 38.209]], "species": ["Pt", "Pt", "Pt", "Pt", "Pt", "Pt", "Pt", "Pt", "Pt", "Nb", "Nb", "Nb", "Nb", "Nb", "Nb", "Nb", "Nb", "Nb", "Pt", "Pt", "Pt", "Pt", "Pt", "Pt", "Pt", "Pt", "Pt", "Zn", "Zn", "Te", "Te", "Te", "Te", "Zn", "Te", "Te", "Te", "Zn", "Zn", "Zn", "Zn", "Te", "Zn", "Te", "Te", "Te", "Te", "Zn", "Zn", "Zn", "Te", "Te", "Te", "Te", "Zn", "Zn", "Zn", "Zn", "Te", "Te", "Te", "Te", "Zn", "Zn", "Zn", "Zn", "Te", "Te", "Te", "Te", "Zn", "Zn", "Zn", "Zn", "Te", "Te", "Te", "Te", "Zn", "Zn", "Zn", "Zn", "Te", "Te", "Te", "Te", "Zn", "Zn", "Zn", "Zn", "Te", "Te", "Te", "Te", "Zn", "Zn", "Zn", "Zn", "Zn", "Te", "Te", "Zn", "Zn", "Zn", "Te", "Te", "Zn", "Zn", "Zn", "Zn", "Te", "Te", "Te", "Te", "Te", "Pt", "Te", "Te", "Te", "Zn", "Zn", "Pt", "Pt", "Pt", "Pt", "Pt", "Pt", "Pt", "Pt", "Pt", "Nb", "Nb", "Nb", "Nb", "Nb", "Nb", "Nb", "Nb", "Nb", "Pt", "Pt", "Pt", "Pt", "Pt", "Pt", "Pt", "Pt", "Pt", "Pt", "Pt", "Pt", "Pt", "Pt", "Pt", "Pt", "Pt", "Pt", "Nb", "Nb", "Nb", "Nb", "Nb", "Nb", "Nb", "Nb", "Nb", "Pt", "Pt", "Pt", "Pt", "Pt", "Pt", "Pt", "Pt", "Pt"], "cartesian_positions_angstrom": [[2.764, 9.259, -16.372], [6.623, 10.621, -16.371], [4.694, 3.843, -16.372], [1.791, 12.008, -16.372], [5.65, 1.134, -16.373], [0.809, 2.484, -16.367], [8.529, 5.194, -16.356], [7.582, 7.916, -16.346], [3.748, 6.566, -16.344], [4.212, 11.274, -15.116], [3.21, 1.825, -15.063], [1.327, 7.213, -15.004], [2.306, 4.516, -15.0], [5.212, 8.557, -14.965], [0.41, 10.011, -14.944], [6.117, 5.874, -14.947], [7.978, 0.444, -14.937], [7.095, 3.17, -14.928], [0.876, 2.485, -13.647], [4.68, 3.818, -13.637], [5.489, 1.024, -13.635], [2.812, 9.363, -13.626], [7.698, 7.939, -13.622], [6.521, 10.629, -13.622], [1.901, 12.01, -13.624], [8.549, 5.186, -13.604], [3.66, 6.592, -13.586], [4.178, 11.321, -12.344], [8.484, 11.523, -12.268], [3.054, 2.085, -12.112], [7.345, 2.085, -12.086], [1.374, 7.647, -12.095], [5.625, 7.961, -12.009], [4.852, 5.374, -11.727], [0.162, 4.788, -9.92], [8.461, 10.684, -9.77], [4.099, 10.76, -9.747], [1.97, 9.192, -9.734], [2.221, 3.226, -9.62], [6.235, 9.276, -9.598], [6.836, 3.18, -9.532], [4.526, 4.493, -9.389], [0.051, 6.047, -7.61], [2.121, 1.536, -7.604], [2.151, 7.664, -7.596], [6.508, 1.48, -7.572], [6.532, 7.652, -7.576], [8.644, 12.197, -7.558], [4.276, 0.03, -7.545], [4.35, 6.238, -7.435], [0.0, 10.701, -5.405], [0.0, 4.586, -5.405], [4.324, 10.701, -5.405], [4.324, 4.586, -5.405], [2.162, 3.057, -5.405], [2.162, 9.172, -5.405], [6.486, 3.057, -5.405], [6.486, 9.172, -5.405], [2.162, 1.529, -3.243], [2.162, 7.643, -3.243], [6.486, 1.529, -3.243], [6.486, 7.643, -3.243], [4.324, 6.115, -3.243], [4.324, 0.0, -3.243], [0.0, 6.115, -3.243], [0.0, 0.0, -3.243], [4.324, 4.586, -1.081], [4.324, 10.701, -1.081], [0.0, 4.586, -1.081], [0.0, 10.701, -1.081], [6.486, 9.172, -1.081], [6.486, 3.057, -1.081], [2.162, 9.172, -1.081], [2.162, 3.057, -1.081], [6.486, 7.643, 1.081], [6.486, 1.529, 1.081], [2.162, 7.643, 1.081], [2.162, 1.529, 1.081], [0.0, 0.0, 1.081], [0.0, 6.115, 1.081], [4.324, 0.0, 1.081], [4.324, 6.115, 1.081], [0.0, 10.701, 3.243], [0.0, 4.586, 3.243], [4.324, 10.701, 3.243], [4.324, 4.586, 3.243], [2.162, 3.057, 3.243], [2.162, 9.172, 3.243], [6.486, 3.057, 3.243], [6.486, 9.172, 3.243], [2.162, 1.529, 5.405], [2.162, 7.643, 5.405], [6.486, 1.529, 5.405], [6.486, 7.643, 5.405], [4.324, 6.115, 5.405], [4.324, 0.0, 5.405], [0.0, 6.115, 5.405], [0.0, 0.0, 5.405], [6.497, 9.214, 7.507], [4.319, 10.674, 7.52], [0.022, 10.689, 7.533], [2.177, 9.156, 7.529], [6.477, 3.073, 7.568], [2.162, 3.046, 7.579], [4.319, 4.598, 7.62], [8.65, 4.582, 7.634], [4.388, 6.501, 9.429], [0.116, 6.334, 9.6], [8.55, 12.219, 9.645], [4.21, 12.117, 9.682], [6.36, 1.434, 9.725], [2.099, 1.448, 9.748], [6.602, 7.868, 9.761], [2.201, 7.869, 9.79], [3.902, 10.354, 11.898], [4.736, 7.779, 11.915], [5.48, 5.203, 11.946], [8.177, 10.663, 11.998], [1.109, 5.041, 12.001], [2.278, 2.252, 12.246], [6.874, 1.566, 12.289], [5.791, 11.4, 13.482], [3.524, 4.341, 13.496], [1.75, 9.954, 13.502], [0.837, 0.441, 13.523], [8.526, 3.071, 13.522], [4.574, 1.744, 13.52], [2.614, 7.134, 13.515], [6.769, 8.586, 13.516], [7.597, 5.806, 13.524], [4.2, 9.198, 14.718], [5.139, 6.538, 14.714], [6.037, 3.818, 14.833], [3.288, 11.886, 14.845], [0.351, 7.875, 14.922], [8.055, 10.594, 14.929], [1.272, 5.174, 14.94], [7.08, 1.125, 14.969], [2.233, 2.381, 14.989], [5.627, 11.252, 16.232], [1.823, 9.899, 16.235], [3.71, 4.484, 16.232], [6.566, 8.541, 16.235], [7.505, 5.832, 16.241], [2.771, 7.199, 16.242], [8.494, 3.129, 16.276], [0.825, 0.377, 16.282], [4.666, 1.75, 16.282], [4.196, 9.23, 17.653], [0.341, 7.864, 17.66], [5.143, 6.511, 17.644], [3.235, 11.944, 17.651], [8.033, 10.561, 17.674], [2.259, 2.445, 17.684], [7.072, 1.053, 17.703], [1.3, 5.168, 17.668], [6.097, 3.786, 17.655], [1.802, 9.895, 19.047], [6.579, 8.53, 19.049], [2.754, 7.202, 19.035], [0.83, 0.372, 19.06], [5.63, 11.248, 19.055], [8.492, 3.116, 19.057], [4.673, 1.744, 19.057], [7.529, 5.83, 19.042], [3.71, 4.488, 19.038], [4.193, 9.225, 20.454], [0.347, 7.862, 20.449], [5.142, 6.507, 20.432], [3.236, 11.941, 20.438], [8.034, 10.564, 20.437], [2.262, 2.434, 20.412], [7.079, 1.062, 20.468], [1.296, 5.152, 20.42], [6.097, 3.784, 20.444]]}, "structure_relaxed_in_r2scan": {"lattice_angstrom": [[8.647, 0.0, 0.0], [0.0, 12.229, 0.0], [-1.933, 3.352, 38.201]], "species": ["Pt", "Pt", "Pt", "Pt", "Pt", "Pt", "Pt", "Pt", "Pt", "Nb", "Nb", "Nb", "Nb", "Nb", "Nb", "Nb", "Nb", "Nb", "Pt", "Pt", "Pt", "Pt", "Pt", "Pt", "Pt", "Pt", "Pt", "Zn", "Zn", "Te", "Te", "Te", "Te", "Zn", "Te", "Te", "Te", "Zn", "Zn", "Zn", "Zn", "Te", "Zn", "Te", "Te", "Te", "Te", "Zn", "Zn", "Zn", "Te", "Te", "Te", "Te", "Zn", "Zn", "Zn", "Zn", "Te", "Te", "Te", "Te", "Zn", "Zn", "Zn", "Zn", "Te", "Te", "Te", "Te", "Zn", "Zn", "Zn", "Zn", "Te", "Te", "Te", "Te", "Zn", "Zn", "Zn", "Zn", "Te", "Te", "Te", "Te", "Zn", "Zn", "Zn", "Zn", "Te", "Te", "Te", "Te", "Zn", "Zn", "Zn", "Zn", "Zn", "Te", "Te", "Zn", "Zn", "Zn", "Te", "Te", "Zn", "Zn", "Zn", "Zn", "Te", "Te", "Te", "Te", "Te", "Pt", "Te", "Te", "Te", "Zn", "Zn", "Pt", "Pt", "Pt", "Pt", "Pt", "Pt", "Pt", "Pt", "Pt", "Nb", "Nb", "Nb", "Nb", "Nb", "Nb", "Nb", "Nb", "Nb", "Pt", "Pt", "Pt", "Pt", "Pt", "Pt", "Pt", "Pt", "Pt", "Pt", "Pt", "Pt", "Pt", "Pt", "Pt", "Pt", "Pt", "Pt", "Nb", "Nb", "Nb", "Nb", "Nb", "Nb", "Nb", "Nb", "Nb", "Pt", "Pt", "Pt", "Pt", "Pt", "Pt", "Pt", "Pt", "Pt"], "cartesian_positions_angstrom": [[2.758, 9.237, -16.379], [6.616, 10.627, -16.38], [4.681, 3.831, -16.376], [1.764, 11.997, -16.381], [5.629, 1.13, -16.37], [0.789, 2.474, -16.354], [8.516, 5.188, -16.375], [7.575, 7.911, -16.346], [3.742, 6.548, -16.34], [4.199, 11.258, -15.114], [3.19, 1.803, -15.106], [1.309, 7.196, -15.056], [2.301, 4.504, -14.994], [5.199, 8.571, -15.0], [0.412, 10.024, -14.961], [6.11, 5.87, -14.962], [7.958, 0.414, -14.951], [7.071, 3.197, -14.967], [0.848, 2.499, -13.64], [4.646, 3.777, -13.646], [5.472, 1.034, -13.627], [2.78, 9.365, -13.63], [7.678, 7.914, -13.628], [6.556, 10.616, -13.636], [1.849, 12.021, -13.642], [8.539, 5.202, -13.618], [3.647, 6.652, -13.589], [4.173, 11.276, -12.368], [8.454, 11.559, -12.224], [3.034, 2.095, -12.125], [7.353, 2.025, -12.052], [1.399, 7.573, -12.097], [5.64, 8.008, -11.982], [4.984, 5.386, -11.821], [0.158, 4.776, -9.875], [8.494, 10.666, -9.746], [4.11, 10.767, -9.747], [1.996, 9.151, -9.777], [2.236, 3.237, -9.632], [6.253, 9.281, -9.59], [6.821, 3.157, -9.553], [4.539, 4.522, -9.456], [0.065, 6.049, -7.608], [2.128, 1.545, -7.596], [2.167, 7.657, -7.585], [6.511, 1.48, -7.559], [6.544, 7.649, -7.554], [8.652, 12.194, -7.574], [4.278, 0.036, -7.559], [4.364, 6.222, -7.469], [0.0, 10.701, -5.405], [0.0, 4.586, -5.405], [4.324, 10.701, -5.405], [4.324, 4.586, -5.405], [2.162, 3.057, -5.405], [2.162, 9.172, -5.405], [6.486, 3.057, -5.405], [6.486, 9.172, -5.405], [2.162, 1.529, -3.243], [2.162, 7.643, -3.243], [6.486, 1.529, -3.243], [6.486, 7.643, -3.243], [4.324, 6.115, -3.243], [4.324, 0.0, -3.243], [0.0, 6.115, -3.243], [0.0, 0.0, -3.243], [4.324, 4.586, -1.081], [4.324, 10.701, -1.081], [0.0, 4.586, -1.081], [0.0, 10.701, -1.081], [6.486, 9.172, -1.081], [6.486, 3.057, -1.081], [2.162, 9.172, -1.081], [2.162, 3.057, -1.081], [6.486, 7.643, 1.081], [6.486, 1.529, 1.081], [2.162, 7.643, 1.081], [2.162, 1.529, 1.081], [0.0, 0.0, 1.081], [0.0, 6.115, 1.081], [4.324, 0.0, 1.081], [4.324, 6.115, 1.081], [0.0, 10.701, 3.243], [0.0, 4.586, 3.243], [4.324, 10.701, 3.243], [4.324, 4.586, 3.243], [2.162, 3.057, 3.243], [2.162, 9.172, 3.243], [6.486, 3.057, 3.243], [6.486, 9.172, 3.243], [2.162, 1.529, 5.405], [2.162, 7.643, 5.405], [6.486, 1.529, 5.405], [6.486, 7.643, 5.405], [4.324, 6.115, 5.405], [4.324, 0.0, 5.405], [0.0, 6.115, 5.405], [0.0, 0.0, 5.405], [6.509, 9.214, 7.513], [4.323, 10.666, 7.5], [0.033, 10.69, 7.516], [2.177, 9.151, 7.541], [6.478, 3.064, 7.582], [2.166, 3.051, 7.592], [4.327, 4.607, 7.615], [8.645, 4.573, 7.605], [4.394, 6.528, 9.423], [0.095, 6.312, 9.586], [8.581, 12.205, 9.654], [4.22, 12.103, 9.682], [6.387, 1.409, 9.7], [2.122, 1.46, 9.736], [6.627, 7.9, 9.76], [2.177, 7.852, 9.774], [3.916, 10.362, 11.861], [4.707, 7.817, 11.847], [5.449, 5.254, 11.926], [8.184, 10.703, 12.025], [1.084, 5.048, 12.027], [2.323, 2.167, 12.277], [6.794, 1.69, 12.277], [5.767, 11.312, 13.518], [3.556, 4.387, 13.531], [1.791, 9.966, 13.503], [0.824, 0.408, 13.563], [8.514, 3.09, 13.548], [4.583, 1.736, 13.562], [2.679, 7.149, 13.55], [6.7, 8.575, 13.54], [7.548, 5.797, 13.535], [4.185, 9.186, 14.817], [5.145, 6.527, 14.812], [6.026, 3.793, 14.867], [3.288, 11.911, 14.879], [0.35, 7.863, 14.917], [8.072, 10.531, 14.963], [1.255, 5.205, 14.957], [7.09, 1.109, 14.965], [2.22, 2.384, 15.001], [5.644, 11.256, 16.255], [1.827, 9.893, 16.248], [3.678, 4.472, 16.259], [6.576, 8.541, 16.272], [7.504, 5.826, 16.257], [2.755, 7.184, 16.273], [8.476, 3.13, 16.285], [0.834, 0.363, 16.298], [4.669, 1.744, 16.308], [4.199, 9.218, 17.66], [0.34, 7.864, 17.65], [5.131, 6.509, 17.658], [3.243, 11.93, 17.659], [8.041, 10.562, 17.676], [2.25, 2.43, 17.684], [7.075, 1.063, 17.693], [1.283, 5.161, 17.671], [6.078, 3.797, 17.656], [1.801, 9.886, 19.055], [6.576, 8.532, 19.051], [2.751, 7.2, 19.036], [0.831, 0.361, 19.055], [5.639, 11.251, 19.051], [8.482, 3.122, 19.052], [4.673, 1.747, 19.056], [7.525, 5.838, 19.048], [3.691, 4.48, 19.041], [4.191, 9.224, 20.454], [0.342, 7.863, 20.454], [5.134, 6.505, 20.437], [3.243, 11.941, 20.444], [8.036, 10.564, 20.434], [2.253, 2.43, 20.416], [7.078, 1.066, 20.46], [1.284, 5.158, 20.422], [6.089, 3.784, 20.445]]}}], "notes_on_the_results": {"notes": ["the search could add or remove atoms at the chemical potentials given, as if from a reservoir, and the interface energy includes what that gained; had the two crystals been their only source, with pure elements left over, the same cells would give 1.23 J/m², or less if those elements reacted in turn", "the calculated gap is 0.2 to 0.4 eV narrower than the measured one"]}, "run_times": ["structure search with the learned potential PET-MAD, 7 runs (96 to 195 atoms): 549 to 1,409 s each on 16 vCPUs (AMD EPYC).", "r²SCAN relaxation in our DFT code, 4 runs (175 to 195 atoms): 174 to 496 s each on 60 vCPUs (AMD EPYC, Intel Xeon).", "r²SCAN single point in our DFT code (192 atoms): 1,641 s on 60 vCPUs (Intel Xeon).", "r²SCAN single point in our DFT code, 3 runs (175 to 195 atoms): 255 to 297 s each on 60 vCPUs (AMD EPYC)."]}